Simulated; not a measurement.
{"formula": "CaAcSnN3", "space_group": "Pmmn", "property": "relaxed structure and formation energy", "method": {"name": "r²SCAN", "program": "dft", "known_error": "On compounds other than oxides and halides in our tests, it missed measured formation enthalpies by 0.06 eV per atom and volumes by 1.6% on average."}, "notes": ["A learned potential took the relaxation's first steps, and DFT finished it. No distortion of lower symmetry was looked for, except any that an order of spins or orbitals brings, so the crystal may be unstable against one.", "The values with spin–orbit coupling rest on a further run, with no atom moved. All the others leave it out.", "The hull is built from a list of measured and predicted phases of these elements, in the same method. Most of those were relaxed by a learned potential and then loosely by DFT, which in a few left the potential's cell as it was.", "A label such as N1 counts that element's sites, in the structure's order.", "The formation energy is relative to fcc Ca, fcc Ac, grey Sn and N₂ molecules.", "Our list of phases has no other structure of this formula, so none was compared.", "Actinium has no stable isotope, so this crystal is radioactive."], "structure": {"origin_choice": 2, "cell": {"a": 3.532, "b": 6.181, "c": 9.127}, "sites": [["Ca", "2a", 0.25, 0.25, 0.0347], ["Ac", "2b", 0.25, 0.75, 0.3117], ["Sn", "2b", 0.25, 0.75, 0.6822], ["N", "2a", 0.25, 0.25, 0.451], ["N", "4e", 0.25, 0.0033, 0.8281]], "relaxed_in": "r²SCAN", "before_relaxation": {"source": "a calculated one from the Alexandria database", "space_group": "P2_1/m", "cell": {"a": 6.212, "b": 3.552, "c": 9.172, "beta": 91.99}, "sites": [["Ca", "2e", 0.25, 0.25, 0.0352], ["Ac", "2e", 0.7747, 0.25, 0.3114], ["Sn", "2e", 0.7305, 0.25, 0.6798], ["N", "2e", 0.2432, 0.25, 0.4546], ["N", "2e", 0.4814, 0.25, 0.8242], ["N", "2e", 0.9898, 0.25, 0.8306]]}}, "values": {"formation_energy_eV_per_atom": -0.813, "energy_above_hull_meV_per_atom": 20, "cohesive_energy_eV_per_atom": 4.69, "band_gap_eV": 0.96, "gap_is_direct": true, "least_direct_gap_eV": 0.96, "density_g_per_cm3": 7.13, "volume_Å3_per_atom": 16.6, "magnetic_order": "none", "formation_energy_with_spin_orbit_eV_per_atom": -0.81, "band_gap_with_spin_orbit_eV": 0.95, "least_direct_gap_with_spin_orbit_eV": 0.95, "dimensions_of_bonding": 3, "is_polar": false, "nearest_neighbours_Å": {"Sn–N": 2.06, "Ca–N": 2.43, "Ac–N": 2.66}, "neighbours": {"Ca": "6 N (2 at 2.43 and 4 at 2.67 Å) [CaN₆ trigonal prism]", "Ac": "8 N (4 at 2.66, 2 at 2.79 and 2 at 3.34 Å), 5 Sn (1 at 3.38 and 4 at 3.56 Å) and 2 Ac at 3.53 Å", "Sn": "4 N (2 at 2.06 and 2 at 2.14 Å), 2 Ca at 3.13 Å, 5 Ac (1 at 3.38 and 4 at 3.56 Å) and 2 Sn at 3.53 Å [SnN₄ tetrahedron, angles 99 to 112°]", "N1": "2 Sn at 2.14 Å (111° apart) and 4 Ac (2 at 2.79 and 2 at 3.34 Å)", "N2": "1 Sn at 2.06 Å, 3 Ca (1 at 2.43 and 2 at 2.67 Å) and 2 Ac at 2.66 Å"}, "shortest_distances_of_other_pairs_Å": {"Ca–Ca": 3.53, "Ca–Ac": 3.62}, "lowest_mixture_of_other_formulas": [{"formula": "CaSnN2", "space_group": "R-3m", "share_of_atoms": 0.667, "formation_energy_eV_per_atom": -0.604, "structure_is_from": "Alexandria"}, {"formula": "AcN", "space_group": "P6_3mc", "share_of_atoms": 0.333, "formation_energy_eV_per_atom": -1.291, "structure_is_from": "the Materials Project"}], "energy_above_that_mixture_meV_per_atom": 20}, "notes_on_the_results": {"notes": ["The crystal's relaxation began in space group P2_1/m with 12 atoms in the primitive cell, and ended within 0.03 Å of the higher symmetry of space group Pmmn.", "Through its 6 N, Ca shares edges with 6 Ca, 4 Ac and 2 Sn, and corners with 4 Ac and 2 Sn. Through its 8 N, Ac shares faces with 2 Ac, edges with 4 Ca, 4 Ac and 5 Sn, and corners with 4 Ca, 2 Ac and 2 Sn. Through its 4 N, Sn shares edges with 2 Ca and 5 Ac, and corners with 2 Ca, 2 Ac and 2 Sn (Sn–N–Sn 111°).", "No moments survive from a start with parallel spins.", "The band gap is direct, at Γ.", "At its size, the gap in r²SCAN is typically 20 to 40% too narrow, by our tests, and can be under half the real one."]}, "run_times": {"relaxation_and_ground_state": ["The learned potential PET-MAD, first guess at the structure, which DFT may not use (12 atoms): 15 s on 4 vCPUs (Intel Xeon).", "r²SCAN single point, 3 runs (12 atoms): from 13 s (60 k-points) to 43 s (48 k-points, spin-polarised) on 4 vCPUs (Intel Xeon), summing to 93 s.", "r²SCAN relaxation, 3 runs (12 atoms): from 16 s (192 k-points, 2 steps) to 93 s (96 k-points, 14 steps) on 16 vCPUs (Intel Xeon), summing to 3.3 min.", "r²SCAN single point with band energies (12 atoms, 120 k-points, bands at 178 k-points): 15 s on 16 vCPUs (Intel Xeon).", "r²SCAN single point with band energies (12 atoms, 120 k-points, bands at 5 k-points): 22 s on 4 vCPUs (Intel Xeon).", "r²SCAN+SOC single point with band energies (12 atoms, 60 k-points, bands at 12 k-points): 43 s on 16 vCPUs (Intel Xeon).", "Together these used 77 vCPU-minutes."]}}